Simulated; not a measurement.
{"conductor": "Mo3Si (A15)", "space_group": "Pm-3n (223)", "shape": "a free-standing (110) film with both faces ending in Si", "atoms_in_the_bare_cut's_repeat": "Mo6Si4", "nominal_thickness_nm_at_r²SCAN's_lattice": 0.43, "series": ["The (110) films of Mo3Si (A15) with both faces ending in Si"], "about": "The ballistic conductance counts the channels that are open along the current, with the atoms at rest. It's the most that this perfect periodic structure could pass, with ideal contacts, and isn't a resistivity: a real line conducts far less once it's longer than a mean free path, and roughness can scatter its surface's states most.", "method": "Plane-wave PAW DFT in VASP, in r²SCAN, PBEsol, RPBE and PBEsol+SOC, at 450 eV, with the datasets Si and Mo_pv, about 15 Å of vacuum and no dipole correction. The structure is r²SCAN's, and in PBEsol and RPBE it's scaled evenly to that method's own bulk volume, without being relaxed again. PBEsol+SOC adds spin–orbit coupling to PBEsol's converged potential, without further self-consistency. The self-consistent run, which gives the work function, has a Gaussian smearing of 0.06 eV, and k-points that span 60 Å or more. In its fixed potential we took the bands and their slopes at 614 k-points in r²SCAN, on a mesh that is 3 times as fine near the Fermi level. Our own script then continued each level linearly across its cell of that mesh, found the chemical potential at 300 K, and averaged the number of open channels over the electrons' energies. The bulk's values are calculated likewise, along the same direction. The nominal thickness is that of a layer that holds the conductor's atoms at the bulk's mean volume for an atom. The excess energy is at 0 K, over as much of the bulk crystal as its atoms make, with the rest as diamond Si. That is a lower bound, as the conductor may form a richer compound before it can stand beside that element. 1 fΩ m² is 10⁻¹⁵ Ω m², and one quantum is 77.5 µS.", "structure_found_by": "It's a flat cut through the crystal. It keeps r²SCAN's bulk lattice along its plane, in the shortest repeat. PBEsol relaxed all its atoms, both as cut and from a shaken start with no symmetry. The shaken one ended no lower, to within 5 meV, so r²SCAN then relaxed the other. Longer repeats and other packings weren't searched, so it needn't be the lowest form, and a real film might reconstruct or break up. r²SCAN's relaxation has 0.1 eV of smearing, and k-points that span 40 Å or more. With those it also tried a start with parallel moments and one with mixed signs. No moment of 0.1 μB stayed that lowers the cell by 3 meV, so the final runs start with no spin.", "tests": "Our sums gave free electrons' exact conductance within 1% in one, two and three dimensions, but they can miscount at a node or a small gap, usually upwards, unless the mesh there is very fine. Several metals' bulk conductances are within about 1% of those that a second code, our DFT code, gave by another method, and CoSi's and CuAl2's within 3%. A finer mesh moved most tested bulks' by at most about 1%. In seven films, of Cu, Ru, Mo, NiAl, MoP, CoSi and NbAs, a cutoff of 600 eV, 5 Å more vacuum, denser k-points or a finer mesh for the bands moved r²SCAN's conductance by at most 1.1%, its excess energy by 0.4% and its work function by 0.03 eV (0.7%). ", "lab_check": "The conductance hasn't been checked against measurements. The work functions missed our check, on 24 clean faces of ten elements, in films of 1.5 nm or more, against Derry, Kern and Worth's recommended values (as arXiv:1902.07811 quotes them). On average r²SCAN's were 0.28 eV (5.9%) off, PBEsol's 0.20 eV (4.2%) and RPBE's 0.41 eV (8.7%), mostly too low, where our mark was 5%. Their changes between faces were 38 to 43% off, against a mark of 35%, though about 89% had the right sign.", "results": {"r²SCAN": {"ballistic_conductance_along": {"[001]": {"in_quanta_of_2e2_over_h_per_nm_of_width": 2.88, "per_area_of_the_cross_section_per_fOhm_m2": 0.516, "the_bulk's_per_fOhm_m2": 0.826, "over_the_bulk's": 0.625, "quanta_with_the_chemical_potential_shifted_by_eV": {"-0.2": 4.05, "-0.1": 3.37, "+0.1": 2.27, "+0.2": 1.93}, "conductivity_over_the_bulk's_if_all_states_had_one_lifetime": 0.544}, "[1-10]": {"in_quanta_of_2e2_over_h_per_nm_of_width": 4.31, "per_area_of_the_cross_section_per_fOhm_m2": 0.773, "the_bulk's_per_fOhm_m2": 0.781, "over_the_bulk's": 0.99, "quanta_with_the_chemical_potential_shifted_by_eV": {"-0.2": 5.71, "-0.1": 4.76, "+0.1": 3.5, "+0.2": 3.06}, "conductivity_over_the_bulk's_if_all_states_had_one_lifetime": 0.674}}, "density_of_states_at_the_chemical_potential_per_eV_and_atom_of_the_conductor": 0.663, "the_bulk's_density_of_states": 0.44, "work_function_eV": 4.61, "excess_energy_eV_per_atom": 0.688, "excess_energy_per_nominal_surface_J_m2": 1.63}, "PBEsol": {"lengths_scaled_by": 0.9942, "ballistic_conductance_along": {"[001]": {"in_quanta_of_2e2_over_h_per_nm_of_width": 3.14, "per_area_of_the_cross_section_per_fOhm_m2": 0.566, "the_bulk's_per_fOhm_m2": 0.81, "over_the_bulk's": 0.699, "quanta_with_the_chemical_potential_shifted_by_eV": {"-0.2": 4.05, "-0.1": 3.25, "+0.1": 2.35, "+0.2": 2.06}, "conductivity_over_the_bulk's_if_all_states_had_one_lifetime": 0.589}, "[1-10]": {"in_quanta_of_2e2_over_h_per_nm_of_width": 4.37, "per_area_of_the_cross_section_per_fOhm_m2": 0.788, "the_bulk's_per_fOhm_m2": 0.771, "over_the_bulk's": 1.02, "quanta_with_the_chemical_potential_shifted_by_eV": {"-0.2": 5.66, "-0.1": 4.48, "+0.1": 3.64, "+0.2": 3.39}, "conductivity_over_the_bulk's_if_all_states_had_one_lifetime": 0.728}}, "density_of_states_at_the_chemical_potential_per_eV_and_atom_of_the_conductor": 0.667, "the_bulk's_density_of_states": 0.448, "work_function_eV": 4.6, "excess_energy_eV_per_atom": 0.73, "excess_energy_per_nominal_surface_J_m2": 1.75}, "RPBE": {"lengths_scaled_by": 1.0074, "ballistic_conductance_along": {"[001]": {"in_quanta_of_2e2_over_h_per_nm_of_width": 3.02, "per_area_of_the_cross_section_per_fOhm_m2": 0.538, "the_bulk's_per_fOhm_m2": 0.804, "over_the_bulk's": 0.67, "quanta_with_the_chemical_potential_shifted_by_eV": {"-0.2": 4.03, "-0.1": 3.41, "+0.1": 2.38, "+0.2": 2.09}, "conductivity_over_the_bulk's_if_all_states_had_one_lifetime": 0.581}, "[1-10]": {"in_quanta_of_2e2_over_h_per_nm_of_width": 4.44, "per_area_of_the_cross_section_per_fOhm_m2": 0.791, "the_bulk's_per_fOhm_m2": 0.764, "over_the_bulk's": 1.04, "quanta_with_the_chemical_potential_shifted_by_eV": {"-0.2": 5.9, "-0.1": 4.84, "+0.1": 3.54, "+0.2": 3.55}, "conductivity_over_the_bulk's_if_all_states_had_one_lifetime": 0.731}}, "density_of_states_at_the_chemical_potential_per_eV_and_atom_of_the_conductor": 0.712, "the_bulk's_density_of_states": 0.475, "work_function_eV": 4.45, "excess_energy_eV_per_atom": 0.59, "excess_energy_per_nominal_surface_J_m2": 1.38}, "PBEsol+SOC": {"lengths_scaled_by": 0.9942, "ballistic_conductance_along": {"[001]": {"in_quanta_of_2e2_over_h_per_nm_of_width": 3.12, "per_area_of_the_cross_section_per_fOhm_m2": 0.562, "the_bulk's_per_fOhm_m2": 0.805, "over_the_bulk's": 0.699, "quanta_with_the_chemical_potential_shifted_by_eV": {"-0.2": 3.93, "-0.1": 3.12, "+0.1": 2.32, "+0.2": 2.03}, "conductivity_over_the_bulk's_if_all_states_had_one_lifetime": 0.58}, "[1-10]": {"in_quanta_of_2e2_over_h_per_nm_of_width": 4.36, "per_area_of_the_cross_section_per_fOhm_m2": 0.787, "the_bulk's_per_fOhm_m2": 0.763, "over_the_bulk's": 1.03, "quanta_with_the_chemical_potential_shifted_by_eV": {"-0.2": 4.97, "-0.1": 4.19, "+0.1": 3.61, "+0.2": 3.36}, "conductivity_over_the_bulk's_if_all_states_had_one_lifetime": 0.736}}, "density_of_states_at_the_chemical_potential_per_eV_and_atom_of_the_conductor": 0.676, "the_bulk's_density_of_states": 0.446}}, "agreement_on_the_conductance_per_area": {"[001]": {"range_across_methods_as_percent_of_their_mean": 9, "it_is": "below the bulk's in every method"}, "[1-10]": {"range_across_methods_as_percent_of_their_mean": 2, "it_is": "within 3% of the bulk's in at least one method"}}, "inside_the_film": {"about": "In r²SCAN. The shares of the conductance along [001] weigh each state by its projections on the atoms' spheres, which favour d orbitals.", "layers": 5, "spacings_of_the_top_layers_in_the_bulk_and_here_A": [[0.864, 0.507], [0.864, 0.955], [0.864, 0.955]], "percent_of_the_conductance_by_layer_from_the_top": [["Si2", 3.5], ["Mo2", 29.2], ["Mo2", 34.6], ["Mo2", 29.2], ["Si2", 3.5]]}, "structure_in_r²SCAN": {"repeat_A": [[4.8891, 0.0, 0.0], [0.0, 6.9142, 0.0]], "currents'_directions": {"[001]": [1.0, 0.0, 0.0], "[1-10]": [0.0, 1.0, 0.0]}, "atoms_A": [["Si", 4.889, 0.059, 7.788], ["Si", 2.445, 3.398, 7.788], ["Mo", 2.445, 0.896, 8.295], ["Mo", 4.889, 2.561, 8.295], ["Mo", 3.667, 5.186, 9.25], ["Mo", 6.111, 5.186, 9.25], ["Mo", 2.445, 2.561, 10.205], ["Mo", 4.889, 0.896, 10.205], ["Si", 4.889, 3.398, 10.712], ["Si", 2.445, 0.059, 10.712]]}, "run_times": ["r²SCAN relaxation of a bulk crystal, in VASP, 4 runs (2 to 8 atoms): 14 to 105 s each on 16 vCPUs (AMD EPYC, Intel Xeon).", "r²SCAN bands of a bulk crystal, in VASP (8 atoms): 217 s on 32 vCPUs (Intel Xeon).", "PBEsol relaxation of a bulk crystal, in VASP, 4 runs (2 to 8 atoms): 5 to 57 s each on 16 vCPUs (AMD EPYC, Intel Xeon).", "PBEsol bands of a bulk crystal, in VASP (8 atoms): 180 s on 32 vCPUs (AMD EPYC).", "RPBE relaxation of a bulk crystal, in VASP, 4 runs (2 to 8 atoms): 10 to 67 s each on 16 vCPUs (AMD EPYC, Intel Xeon).", "RPBE bands of a bulk crystal, in VASP (8 atoms): 150 s on 32 vCPUs (AMD EPYC).", "PBEsol bands with spin–orbit coupling of a bulk crystal, in VASP (8 atoms): 660 s on 32 vCPUs (AMD EPYC).", "PBEsol relaxation of a film, in VASP, 2 runs (10 atoms): 121 to 333 s each on 16 vCPUs (AMD EPYC).", "r²SCAN relaxation of a film, in VASP (10 atoms): 458 s on 16 vCPUs (AMD EPYC).", "r²SCAN single point of a film, in VASP, 2 runs (10 atoms): 274 to 426 s each on 16 vCPUs (AMD EPYC).", "r²SCAN bands of a film, in VASP (10 atoms): 6,438 s on 16 vCPUs (Intel Xeon).", "r²SCAN single point of a bulk crystal, in VASP, 2 runs (2 to 8 atoms): 27 to 299 s each on 16 vCPUs (AMD EPYC, Intel Xeon).", "PBEsol bands of a film, in VASP (10 atoms): 2,589 s on 16 vCPUs (AMD EPYC).", "PBEsol single point of a bulk crystal, in VASP, 2 runs (2 to 8 atoms): 9 to 128 s each on 16 vCPUs (Intel Xeon).", "RPBE bands of a film, in VASP (10 atoms): 2,476 s on 16 vCPUs (Intel Xeon).", "RPBE single point of a bulk crystal, in VASP, 2 runs (2 to 8 atoms): 9 to 154 s each on 16 vCPUs (AMD EPYC, Intel Xeon).", "PBEsol bands with spin–orbit coupling of a film, in VASP (10 atoms): 14,595 s on 16 vCPUs (AMD EPYC)."]}